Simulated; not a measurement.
{"formula": "Sr2Ca2Ni3C5", "space_group": "C2/m", "property": "electric field gradients and quadrupole couplings", "method": {"name": "r²SCAN", "program": "our DFT code", "known_error": "In our tests on 74 crystals, 83 quadrupole couplings of various elements lay typically 10% from the measured ones, and within 25% four times in five, though small ones can be far off."}, "notes": ["The gradients are for atoms at rest. Vzz is the tensor's principal value of largest size. A coupling is the size of eQVzz/h, for the isotope's tabulated quadrupole moment Q (Stone, IAEA, INDC(NDS)-0833, 2021). A site's number counts its element's sites in the structure's order."], "caution": "Some of these results are doubtful; see the notes after them.", "structure": {"cell": {"a": 11.134, "b": 3.81, "c": 9.886, "beta": 109.33}, "sites": [["Sr", "4i", 0.2497, 0, 0.8338], ["Ca", "4i", 0.1041, 0, 0.4025], ["Ni", "2a", 0, 0, 0], ["Ni", "4i", 0.4713, 0, 0.1706], ["C", "2b", 0, 0.5, 0], ["C", "4i", 0.3352, 0, 0.3945], ["C", "4i", 0.41, 0, 0.3184]], "relaxed_in": "r²SCAN", "starting_structure": "a calculated one from the Open Quantum Materials Database"}, "values": {"sites": {"Sr": {"Vzz_1e21_V_per_m2": -10.8, "asymmetry": 0.36, "isotope": "87Sr", "quadrupole_coupling_size_MHz": 79.5, "highest_NQR_line_MHz": 13.1}, "Ca": {"Vzz_1e21_V_per_m2": 2.9, "asymmetry": 0.36, "Vzz_axis": "at 32° to its shortest bond (to C)", "isotope": "43Ca", "quadrupole_coupling_size_MHz": 2.87, "highest_NQR_line_MHz": 0.606}, "Ni1": {"Vzz_1e21_V_per_m2": -4.4, "asymmetry": 0.78, "isotope": "61Ni", "quadrupole_coupling_size_MHz": 17.2, "highest_NQR_line_MHz": 9.46}, "Ni2": {"Vzz_1e21_V_per_m2": 7.78, "asymmetry": 0.25, "isotope": "61Ni", "quadrupole_coupling_size_MHz": 30.5, "highest_NQR_line_MHz": 15.4}, "C1": {"Vzz_1e21_V_per_m2": 3.38, "asymmetry": 0.05}, "C2": {"Vzz_1e21_V_per_m2": -4.32, "asymmetry": 0.02}, "C3": {"Vzz_1e21_V_per_m2": -5.35, "asymmetry": 0.03}}}, "ground_state": {"method": "r²SCAN", "program": "our DFT code", "energy_above_hull_meV_per_atom": 32, "magnetic_order": "none"}, "notes_on_the_results": {"notes": ["The gradient at Ni1 and Ni2 is less sure than the known error says. In our repeats of gradients over 0.3 × 10²¹ V/m² that passed our other checks, our DFT code's and VASP's sizes differed by over a quarter at 17 of 48 sites of Ni and 12 of 44 of Ir, against 4% of all others.", "At Sr, Ni1, Ni2, C1, C2 and C3, a coarser mesh of k-points may change the gradient by up to a quarter, or by 0.04 × 10²¹ V/m² where it is small.", "The remaining notes are on the crystal's structure and ground state.", "The crystal lies 32 meV per atom above another structure of this formula, one from our own calculations in space group C2/m too but with its atoms arranged differently."]}, "run_times": {"this_property": ["Our DFT code, r²SCAN single point with electric field gradients, 2 runs (12 atoms): 28 s (540 k-points) and 49 s (1,080 k-points) on 16 vCPUs (Intel Xeon)."]}}